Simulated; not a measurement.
{"formula": "LaAu6Al", "space_group": "P4/mmm", "property": "relaxed structure and formation energy", "method": {"name": "r²SCAN", "program": "our DFT code", "known_error": "On alloys and other crystals with few anions or none in our tests, it missed measured formation enthalpies by 0.05 eV per atom and volumes by 1.5% on average. Its competing phases and elements may have used any of our builds. Put on one zero, their energies agreed within 0.13 meV per atom in nine of ten, but about one magnetic run in fifty ended in another state."}, "notes": ["A learned potential took the relaxation's first steps, and DFT finished it. No distortion of lower symmetry was looked for, except any that an order of spins or orbitals brings, so the crystal may be unstable against one.", "The values with spin–orbit coupling rest on a further run, with no atom moved. All the others leave it out. In our tests on six compounds, our DFT code and VASP differed by 0.01 eV per atom on average in the coupling's effect on the formation energy.", "The hull is built from a list of measured and predicted phases of these elements, in the same method. Most of those were relaxed by a learned potential and then loosely by DFT, which in a few left the potential's cell as it was.", "In our tests the cohesive energies of 22 transition metals missed by 0.4 eV per atom on average, and a compound carries its elements' errors in proportion.", "The states at the Fermi level are averaged over about 0.1 eV.", "A label such as Au1 counts that element's sites, in the structure's order.", "The formation energy is relative to double hcp La, fcc Au and fcc Al.", "Our list of phases has no other structure of this formula, so none was compared."], "structure": {"cell": {"a": 4.135, "c": 9.665}, "sites": [["La", "1a", 0, 0, 0], ["Au", "2h", 0.5, 0.5, 0.1382], ["Au", "4i", 0, 0.5, 0.3388], ["Al", "1b", 0, 0, 0.5]], "relaxed_in": "r²SCAN", "before_relaxation": {"source": "a calculated one from the Alexandria database", "space_group": "P4/mmm", "cell": {"a": 4.142, "c": 9.861}, "sites": [["La", "1a", 0, 0, 0], ["Au", "2h", 0.5, 0.5, 0.1367], ["Au", "4i", 0, 0.5, 0.3377], ["Al", "1b", 0, 0, 0.5]]}}, "values": {"formation_energy_eV_per_atom": -0.468, "energy_above_hull_meV_per_atom": 73, "cohesive_energy_eV_per_atom": 3.98, "band_gap_eV": 0.0, "states_at_fermi_level_per_eV_per_atom": 0.34, "unenhanced_sommerfeld_coefficient_mJ_per_K2_per_mol_of_atoms": 0.79, "density_g_per_cm3": 13.54, "volume_Å3_per_atom": 20.66, "magnetic_order": "none", "formation_energy_with_spin_orbit_eV_per_atom": -0.483, "band_gap_with_spin_orbit_eV": 0.0, "states_at_fermi_level_with_spin_orbit_per_eV_per_atom": 0.34, "dimensions_of_bonding": 3, "is_polar": false, "nearest_neighbours_Å": {"Au–Al": 2.59, "Au–Au": 2.67, "La–Au": 3.21}, "neighbours": {"La": "8 Au at 3.21 Å", "Au1": "5 Au (1 at 2.67 and 4 at 2.83 Å) and 4 La at 3.21 Å", "Au2": "2 Al at 2.59 Å and 7 Au (2 at 2.83, 4 at 2.92 and 1 at 3.12 Å)", "Al": "8 Au at 2.59 Å [cube]"}, "lowest_mixture_of_other_formulas": [{"formula": "LaAu8Al2", "space_group": "P-1", "share_of_atoms": 0.688, "formation_energy_eV_per_atom": -0.485, "structure_is_by_analogy": true}, {"formula": "La14Au51", "space_group": "P-6", "share_of_atoms": 0.246, "formation_energy_eV_per_atom": -0.712, "structure_is_from": "the Materials Project"}, {"formula": "LaAu6", "space_group": "C2/c", "share_of_atoms": 0.066, "formation_energy_eV_per_atom": -0.484, "structure_is_by_analogy": true}], "energy_above_that_mixture_meV_per_atom": 73}, "notes_on_the_results": {"notes": ["No lower state came from starting with parallel spins."]}, "run_times": {"relaxation_and_ground_state": ["The learned potential PET-MAD, first guess at the structure, which DFT may not use (8 atoms): 12 s on 4 vCPUs (AMD EPYC).", "Our DFT code, r²SCAN single point, 5 runs (8 atoms): from 9 s (196 k-points, light settings) to 20 s (576 k-points) on 4 vCPUs (Intel Xeon), summing to 70 s.", "Our DFT code, r²SCAN relaxation (8 atoms, 256 k-points, 5 steps): 23 s on 4 vCPUs (Intel Xeon).", "Our DFT code, r²SCAN single point with band energies (8 atoms, 256 k-points, bands at 144 k-points): 21 s on 4 vCPUs (Intel Xeon).", "Our DFT code, r²SCAN single point with density of states (8 atoms, 147 k-points, 1,176-point k-mesh for the density of states): 16 s on 4 vCPUs (Intel Xeon).", "Our DFT code, r²SCAN+SOC single point with density of states (8 atoms, 147 k-points, 1,176-point k-mesh for the density of states): 37 s on 16 vCPUs (Intel Xeon).", "Together these used 19 vCPU-minutes."]}}